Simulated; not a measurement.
{"film": "amorphous Ga–Zn oxide (Ga:Zn = 2:1)", "defect": "a proton", "series": "Protons in whole cells of amorphous In–Ga–Zn oxides, from film to film", "method": "Plane-wave PAW DFT in our DFT code, at the one k-point (¼, ¼, ¼) and at the film's own fixed lattice. r²SCAN found the structures, with the middle of a smooth cutoff at 330 eV in the searches and then at 540 eV. HSE06, DD-PBE0 and HISS are single points at those structures, at 510 eV. DD-PBE0 has 1/ε∞ = 0.313 of exact exchange, by the film's calculated ε∞, and HISS is a double range-separated hybrid. An even number of electrons was relaxed without spin, and then tested for a lower magnetic state in r²SCAN, but not in the hybrids. \"HSE06, relaxed\" has each structure converged again in HSE06. The search alone was at the k-point (½, ½, ½). A site is named by the metals about its O in the perfect film. The proton was relaxed from three starts on every O, and from more on the lower ones, with no anneal of the film. The hydride was relaxed in holes throughout the cell, and again about the lowest. A minimum or a hop wasn't kept if its atoms that move over 0.5 Å are 20 or more, and form a chain across the cell, and so join their own images. A glass can relax for good when it's disturbed. So at low or limiting minima the defect was undone and the film relaxed, and any gain of over 0.05 eV was added back there, and at each minimum that is nearer to that film than to the first. That test can miss a gain, so a low site may still owe some of its depth to one. It can also find a gain that a form hadn't taken, which puts that form too high. H⁻ was also searched at a few single sites of the same cell, at (¼, ¼, ¼) and with its hops. The lowest of those forms count too where, after tests for a chain and for a gain, they lie clearly under the others in r²SCAN or in a hybrid's single point. At −1, H was also searched throughout the cell as a hydroxyl beside two electrons that metals trap, mostly by drawing two metals together as the O between them made way. That search was at (¼, ¼, ¼), and passed over any form whose undoing left the glass itself lower. Each such form has its own correction for images. It had no hops, so how fast it arises is unknown. The table's energies are r²SCAN single points at 540 eV on the search's structures. An O's lowest minimum may also be one that the search for hops came upon, and the low sites were searched hardest. The cell's lowest were relaxed again at 540 eV. A linear fit of ours, of the hybrids' energies to interatomic distances, then picked any further minima of charge +1 that a hybrid might put under the lowest, and up to three of those were converged too. One was passed over if it lay in another relaxed film, or if its own or a neighbour's undoing showed a gain in r²SCAN, or by that fit one of over half its depth in a hybrid. No value is the fit's. A formation energy has the Fermi level at the same method's conduction edge, with the atoms at rest, counts O from ½O₂ and H from ½H₂, and has Kumagai and Oba's correction for a charge's images, as the mean over the cell's converged structures at that charge. The level is the Fermi level at which the lowest forms that were found at the two charges tie, wherever they lie in the cell. It's counted from that edge, so one in the gap is negative. Lengths, charges and harmonic wavenumbers are r²SCAN's. In, Ga and Zn count as bonded to O within 2.65, 2.35 and 2.5 Å, and to H within 2.45, 2.2 and 2.25. A bond to O is broken or made if it passes that by 0.15 Å on both sides.", "film's_making": "The film is modelled by 8 cubic, periodic and stoichiometric cells of 168 atoms, with no surface and no hydrogen of their own. A learned potential cooled each from a melt, at 10 K/ps from 1,900 to 700 K, at no pressure. r²SCAN relaxed the cells to zero pressure, though a cube keeps a shear stress of about 1 GPa, and aged them: it put a vacancy (neutral, and +2) or a proton at each O, or a hydride beside each metal atom, relaxed, undid that and relaxed again, and kept any form that was over 0.04 eV lower with no O–O or metal–metal bond. A wider search can still find lower ones. A sputtered or ALD film isn't made so, and its structure may differ.", "known_errors": "In six cells of different compositions, r²SCAN's search for the proton went on with more starts at every O and about 70% more hops, which lowered the lowest site in one, by 0.06 eV. An anneal by a learned potential, of 32 ps at up to 900 K, then led to a deeper site in two, by 0.12 and 0.18 eV (9 and 15% of the long-range barrier), or in all six, by up to 0.5, if changes that span the cell count. None of those cells was of lowered density. Some of a site's depth in a hybrid may be a gain of the film's that r²SCAN lacks. The remaining tests were of defects at single sites in such films. Forms in five compositions were relaxed again in cells eight times as large, in r²SCAN at the lower cutoff and with no new search. Some bare vacancies then gave their electrons to the band, and fell by 0.4 to 1.5 eV (30% of r²SCAN's gap or more), so the small cell can hold forms that a film wouldn't. They were all three neutral ones whose filled level lay within 0.3 eV of the conduction edge, three of 13 from there to 0.7, and seven of nine at +1 within 0.6, but none of 13 deeper forms. With electrons kept at the defect, 39 levels moved by 0.05 eV (root mean square; 4% of that gap), and 81 formation energies by 0.06, but 20 others, in which more than five atoms move over 0.5 Å, by 0.18 (15%). At the same structures, 16 r²SCAN levels differed in VASP by 0.04 eV, and 40 formation energies by 0.07 (root mean squares; 3 and 5% of the gap). From each method's conduction edge, 29 levels lay on average 0.57 eV higher in r²SCAN than in the RPA with G₀W₀'s edge, and 0.40 higher in HSE06 (19 and 14% of G₀W₀'s gap). DD-PBE0's and HISS's differed from the RPA's by 2 and 5% of it (root mean squares), though their gaps are 17% wider. Those tests were made before the hydroxyl was searched at −1. With about twice the starts its energy stayed within 0.05 eV at 17 of 24 sites, fell at six, by up to 0.3 eV (about 25% of r²SCAN's gap), and rose at one, by 0.4. A site then also starts from the whole cell's other minima, which lowered about one in eight, by a median of 0.3 eV and up to 1.2. Others may be missed by as much. In cells eight times as large, 20 forms with two electrons trapped beside one H were relaxed again too. Five of the nine whose filled level lay over r²SCAN's conduction edge or within 0.3 eV of it gave them to the band, but none of 11 deeper ones. With their electrons kept, their levels moved by 0.05 eV (root mean square; 3% of r²SCAN's gap). With the hydroxyl, 13 r²SCAN levels differed in VASP by 0.02 eV (2% of the gap), and 11 lay on average 0.57 eV over the RPA's, HSE06's 0.36 over, DD-PBE0's 0.04 under and HISS's 0.06 over (19, 12, 1 and 2% of G₀W₀'s gap). The correction for images puts its whole charge at the H, which by a model of two point charges lowers its level by about 0.02 eV.", "lab_check": "We found no measured thermodynamic level or formation energy of this defect in an amorphous film, so those and their trends with composition are unchecked. r²SCAN and HSE06 make H a shallow donor in crystalline ZnO, In₂O₃ and β-Ga₂O₃, as H or muonium is observed to be, while DD-PBE0 and HISS put its (+1/−1) level 0.3 eV under β-Ga₂O₃'s conduction edge. In dense amorphous InGaZnO₄ each method makes the lowest H⁺ stabler than the lowest H⁻ up to the conduction edge, in all eight cells, and in HSE06 no neutral atom was stable at any of 58 sites, as measured carriers and muons imply. A hydroxyl beside two trapped electrons, which was searched after that check, is stabler than the cell's lowest H⁺ at the edge in one of them in DD-PBE0 and HISS, and in none in r²SCAN or HSE06. With no bar set, H⁻'s filled level there (at the 50 or so sites where it stood out from the valence band) was on average 27% shallower in HSE06 than a measured state that grows with H but may be OH's, and 3 to 6% deeper in HISS and DD-PBE0. Five of hydrogen's harmonic wavenumbers in crystalline ZnO and In₂O₃ were 5.3% from measured ones in r²SCAN (root mean square, with the stretches' anharmonicity taken out), which just misses our bar of 5%. HSE06's gap of amorphous InGaZnO₄ is 21% under measured ones, and DD-PBE0's and HISS's are 8 to 9% over.", "cell": {"name": "cell 2", "atoms": "Ga48 Zn24 O96", "side_Å": 12.77, "film's_density_g/cm³": 5.08, "defects_per_cm³": "5e+20"}, "table_in_r²SCAN": {"columns": "the O and its metals; and at its lowest minimum, H's distances to that O and to the next in Å, the furthest move of an atom of the film in Å, and the energy. Energies are in eV, over the table's lowest.", "rows": ["72 Ga2Zn 1.009 1.67 0.5 1.50", "73 Ga2Zn 0.976 2.00 0.4 1.68", "74 Ga3 0.979 1.84 0.4 0.42", "75 Ga3 0.991 2.25 0.5 1.85", "76 Ga2Zn 1.011 1.65 0.5 1.06", "77 GaZn3 1.008 1.65 2.0 0.80", "78 GaZn2 1.019 1.58 0.4 0.67", "79 Ga2Zn 0.969 2.29 0.5 1.47", "80 Ga3 0.998 1.67 0.9 0.58", "81 Ga3 1.038 1.46 0.3 1.44", "82 GaZn3 0.991 1.73 0.9 0.28", "83 Ga2Zn 1.053 1.47 0.4 0.08", "84 GaZn2 0.977 1.85 0.2 0.89", "85 Ga2Zn 0.973 2.48 0.3 0.66", "86 Ga3 0.982 1.88 0.8 0.77", "87 GaZn2 0.983 2.01 2.0 0.11", "88 GaZn3 0.968 2.09 0.5 0.46", "89 Ga3 1.050 1.54 0.5 2.11", "90 Ga2Zn 0.972 2.68 0.5 1.51", "91 GaZn2 0.973 2.45 0.3 0.99", "92 Ga2Zn 0.965 2.45 1.0 0.63", "93 Ga3Zn 0.979 1.78 0.8 0.71", "94 GaZn2 0.983 2.36 0.5 1.23", "95 Ga2Zn 0.978 2.15 2.9 0.76", "96 Ga3 0.981 1.83 1.2 0.89", "97 Ga3 1.010 1.72 0.3 1.45", "98 GaZn2 0.973 2.55 1.0 0.68", "99 Ga2Zn2 1.039 1.44 0.8 0.72", "100 Ga4 0.990 1.65 0.4 1.34", "101 Zn3 1.016 1.60 0.4 0.00", "102 Ga2Zn2 1.033 1.50 0.4 1.01", "103 Ga2Zn2 0.982 2.13 1.1 1.66", "104 Ga2Zn 0.969 2.05 0.3 1.05", "105 Ga3 0.991 2.07 0.3 1.33", "106 Ga2Zn2 0.973 2.32 0.7 1.51", "107 Ga2Zn 0.982 1.97 0.7 1.33", "108 Ga2Zn 0.978 2.11 0.4 0.05", "109 Ga3 0.979 2.26 0.4 1.56", "111 Ga3 0.972 2.34 1.2 0.81", "112 Ga2Zn 0.981 1.97 0.5 0.64", "113 Ga2Zn2 0.976 2.03 0.6 1.00", "114 GaZn2 0.993 1.68 0.4 0.40", "115 Ga2Zn 0.985 1.92 1.3 0.66", "116 Ga2Zn 1.001 1.80 0.9 0.58", "117 Ga2Zn 1.036 1.46 0.5 1.21", "118 GaZn2 0.995 1.62 1.8 0.55", "119 Ga3Zn 0.987 1.95 0.5 1.37", "120 Ga3 0.977 2.29 1.1 0.79", "121 Ga2Zn 0.972 2.90 0.2 1.63", "122 Ga3 1.045 1.57 0.5 1.36", "123 Ga3 0.972 2.33 0.4 1.82", "124 GaZn2 0.984 1.93 0.6 1.17", "125 Ga3 1.078 1.36 0.7 1.48", "126 Ga2Zn2 1.041 1.51 0.5 0.75", "127 Ga3 1.044 1.51 0.8 1.32", "128 GaZn3 0.985 1.81 0.6 0.01", "129 GaZn2 1.026 1.50 1.3 0.82", "130 GaZn2 0.972 2.16 0.3 0.74", "131 Ga2Zn 1.020 1.65 0.3 1.29", "132 Ga2Zn 0.978 2.22 0.3 1.55", "133 Ga3 0.989 1.72 1.3 0.76", "134 Ga2 0.989 1.82 0.6 1.12", "135 Ga2Zn 0.978 2.48 0.3 1.60", "136 GaZn2 1.010 1.63 0.3 0.63", "137 Ga2Zn 0.976 2.47 0.3 1.40", "138 GaZn2 1.000 1.75 0.3 0.52", "139 Ga2Zn 0.994 1.87 0.4 1.45", "140 Ga2Zn 1.047 1.45 0.5 0.65", "141 Ga2Zn 0.999 1.63 0.2 1.31", "142 Ga2 1.070 1.41 0.5 0.71", "143 Ga3 1.011 1.59 0.7 0.99", "144 Ga2Zn 0.971 2.34 2.9 0.64", "145 Ga3 0.973 1.96 0.6 1.93", "146 Ga2Zn 0.977 2.32 0.2 1.38", "147 Ga2Zn 0.979 1.98 1.1 1.02", "148 Ga3 0.988 1.95 0.5 0.39", "149 Ga3 0.981 1.90 1.2 0.79", "150 Ga2Zn 0.988 1.67 1.0 1.15", "151 Ga2Zn 0.995 1.74 0.4 1.24", "152 Ga3 1.001 1.72 0.4 0.56", "153 Ga2Zn 1.012 1.70 1.4 0.82", "154 Ga2Zn 0.972 2.74 0.4 1.46", "155 Ga3 0.972 2.47 0.7 1.54", "156 Ga3 0.998 1.63 0.6 0.81", "157 GaZn3 0.967 2.39 0.7 0.81", "159 Ga2Zn 0.973 2.19 0.3 1.54", "160 Ga3 0.989 1.83 1.1 0.92", "161 Ga2Zn2 0.973 2.36 0.7 1.59", "162 Ga2Zn2 1.011 1.76 0.4 1.40", "163 Ga2Zn 0.985 1.75 0.8 1.18", "164 Ga3 0.986 1.92 0.7 1.29", "165 Ga2Zn 0.997 1.63 0.4 1.37", "166 Ga3 0.992 1.88 0.9 1.01", "167 Ga2Zn2 0.978 1.95 0.8 1.83"], "mean_eV": 1.03, "standard_deviation_eV": 0.47, "mean_by_metals_eV": {"GaZn3": "0.47 at 5 sites", "GaZn2": "0.72 at 13 sites", "Ga2Zn": "1.10 at 34 sites", "Ga3": "1.15 at 27 sites", "Ga2Zn2": "1.27 at 9 sites"}}, "O_on_which_no_minimum_was_kept": {"Ga3": 1, "Ga2Zn2": 1}, "cell's_gap_eV": {"r²SCAN": 1.55, "HSE06": 2.74, "DD-PBE0": 4.08, "HISS": 3.7, "HSE06, relaxed": 2.79}, "lowest_at_charge_+1": [{"site": "O 101 (Zn3)", "its_metals_in_the_perfect_film_(and_how_many_O_each_has)": "Zn at 1.81 Å (4 O), Zn at 1.84 Å (4 O), Zn at 1.91 Å (5 O)", "hydrogen_is": "a hydroxyl", "hydrogen": [{"nearest_O_Å": 1.016, "next_O_Å": 1.6, "between_those_O_Å": 2.58, "nearest_O's_metals": "Zn at 1.91 Å (4 O), Zn at 1.95 Å (4 O), Zn at 2.08 Å (4 O)", "Bader_charge_e": 0.63}], "H's_wavenumbers_cm⁻¹": [2768, 1211, 1113], "film's_change": {"furthest_move": "O by 0.37 Å"}, "atoms_within_3.5_Å_xyz": "H 0.00 0.00 0.00; O 0.41 -0.61 -0.70; O -0.17 1.18 1.06; Zn 1.07 0.82 -1.78; Zn 2.20 -0.98 0.28; O 0.41 -1.36 2.05; Zn -0.77 -2.01 -1.35; Ga -0.43 0.28 2.63; O -0.20 2.42 -1.28; O 2.61 0.87 -0.38; Zn 1.59 2.26 0.83; Ga -1.38 2.52 0.33; O -2.50 -1.23 -1.51; O -2.59 1.80 -0.98; Ga -0.27 -3.01 1.58", "formation_energy_eV": {"r²SCAN": -0.75, "HSE06": -0.51, "DD-PBE0": 0.03, "HISS": -0.13, "HSE06, relaxed": -0.49}}, {"site": "O 128 (GaZn3)", "its_metals_in_the_perfect_film_(and_how_many_O_each_has)": "Zn at 1.96 Å (5 O), Zn at 1.98 Å (5 O), Ga at 2.00 Å (4 O), Zn at 2.02 Å (4 O)", "hydrogen_is": "a hydroxyl", "hydrogen": [{"nearest_O_Å": 0.985, "next_O_Å": 1.81, "between_those_O_Å": 2.72, "nearest_O's_metals": "Zn at 1.99 Å (4 O), Zn at 2.03 Å (4 O), Zn at 2.12 Å (5 O)", "Bader_charge_e": 0.62}], "H's_wavenumbers_cm⁻¹": [3335, 1098, 868], "film's_change": {"furthest_move": "Ga by 0.63 Å", "move_over_0.5_Å": "1 Ga", "bonds_broken": "1 Ga–O", "bonds_made": "1 Zn–O"}, "atoms_within_3.5_Å_xyz": "H 0.00 0.00 0.00; O -0.05 0.98 0.10; O 0.83 -1.53 -0.50; O -1.95 -1.34 0.23; Ga 1.48 -0.46 -1.84; Zn 1.62 1.65 0.95; Zn -0.83 1.76 -1.60; Zn -1.34 1.31 1.75; O 0.05 0.29 -2.68; Zn -0.82 -2.54 -0.90; O 2.80 0.63 -1.11; O -2.70 1.49 0.26; Zn 1.96 -2.56 0.67; Ga -3.30 -0.15 -0.24; O 0.30 2.34 2.37; Ga -2.13 -1.73 2.00", "formation_energy_eV": {"r²SCAN": -0.74, "HSE06": -0.53, "DD-PBE0": 0.0, "HISS": -0.2, "HSE06, relaxed": -0.5}}, {"site": "O 108 (Ga2Zn)", "its_metals_in_the_perfect_film_(and_how_many_O_each_has)": "Ga at 1.87 Å (5 O), Zn at 1.90 Å (4 O), Ga at 1.90 Å (5 O)", "hydrogen_is": "a hydroxyl", "hydrogen": [{"nearest_O_Å": 0.977, "next_O_Å": 2.12, "between_those_O_Å": 3.03, "nearest_O's_metals": "Zn at 2.02 Å (4 O), Ga at 2.03 Å (5 O), Ga at 2.15 Å (5 O)", "Bader_charge_e": 0.61}], "H's_wavenumbers_cm⁻¹": [3543, 1056, 770], "film's_change": {"furthest_move": "O by 0.39 Å"}, "atoms_within_3.5_Å_xyz": "H 0.00 0.00 0.00; O 0.44 0.87 0.08; O -0.01 -2.11 -0.24; Zn 1.16 1.23 -1.77; Ga 2.22 0.53 1.23; Ga -0.19 2.03 1.62; O -2.36 0.60 -0.97; O 2.43 -0.99 0.24; O 0.65 -0.47 -2.66; O 0.96 0.89 2.64; Ga 0.15 -2.15 -2.06; Ga 1.53 -2.43 1.02; O -2.05 1.96 1.57; Ga -2.59 -0.82 -2.09", "formation_energy_eV": {"r²SCAN": -0.7, "HSE06": -0.46, "DD-PBE0": 0.07, "HISS": -0.11, "HSE06, relaxed": -0.43}}], "lowest_H⁻_at_charge_−1,_from_141_starts": [{"hydrogen_is": "H on metal", "hydrogen": [{"nearest_O_Å": 2.472, "its_metals": "Zn at 1.58 Å (2 O), Zn at 1.69 Å (3 O)", "Bader_charge_e": -0.41}], "H's_wavenumbers_cm⁻¹": [1766, 1081, 548], "film's_change": {"furthest_move": "O by 0.87 Å", "move_over_0.5_Å": "5 O, 2 Zn and 1 Ga", "bonds_broken": "1 Ga–O and 4 Zn–O", "bonds_made": "3 Ga–O and 2 Zn–O"}, "atoms_within_3.5_Å_xyz": "H 0.00 0.00 0.00; Zn 0.16 0.11 1.57; Zn 0.90 -1.22 -0.75; Zn -2.08 -0.45 -1.12; O -0.66 -1.58 -1.78; O -2.57 0.51 0.55; O 2.28 -0.06 -1.45; O 1.37 1.58 1.79; Zn 1.48 1.64 -1.66; O -0.93 2.80 0.38; O -0.19 2.11 -2.33; O -0.39 -0.84 3.02; O 1.91 -2.58 0.17", "formation_energy_eV": {"r²SCAN": 0.17, "HSE06": -0.02, "DD-PBE0": -0.58, "HISS": -0.42, "HSE06, relaxed": -0.04}, "notes": ["It came from the search at a single site, whose runs are in that one's record.", "The film doesn't go back once this form is undone, but in r²SCAN stays 0.08 eV over where it began, which could hide a gain of its own."]}, {"hydrogen_is": "H on metal", "hydrogen": [{"nearest_O_Å": 2.638, "its_metals": "Zn at 1.65 Å (3 O), Zn at 1.75 Å (4 O)", "Bader_charge_e": -0.45}], "H's_wavenumbers_cm⁻¹": [1620, 777, 522], "film's_change": {"furthest_move": "Zn by 0.57 Å", "move_over_0.5_Å": "1 Zn", "bonds_made": "1 Ga–O"}, "atoms_within_3.5_Å_xyz": "H 0.00 0.00 0.00; Zn 0.85 -0.76 -1.19; Zn 0.13 0.76 1.57; O 1.41 2.13 0.67; Zn -2.04 -0.03 -1.77; O -0.60 -1.16 -2.38; O -2.60 1.00 -0.17; Zn 1.38 2.00 -1.39; O -0.49 -0.57 2.74; O 2.25 0.38 -1.95; O 1.93 -2.25 -0.56; Zn -1.67 -1.79 2.03; O -0.55 -3.11 1.08; Ga 1.29 -3.04 0.98; O -1.09 2.50 2.12", "formation_energy_eV": {"r²SCAN": 0.36, "HSE06": 0.21, "DD-PBE0": -0.32, "HISS": -0.09, "HSE06, relaxed": 0.19}}, {"hydrogen_is": "H on metal", "hydrogen": [{"nearest_O_Å": 2.536, "its_metals": "Zn at 1.68 Å (4 O), Zn at 1.78 Å (4 O)", "Bader_charge_e": -0.45}], "H's_wavenumbers_cm⁻¹": [1501, 919, 613], "film's_change": {"furthest_move": "Zn by 0.49 Å"}, "atoms_within_3.5_Å_xyz": "H 0.00 0.00 0.00; Zn 1.42 0.05 0.88; Zn -1.15 1.17 -0.70; O 1.12 -2.22 0.51; O -2.46 0.26 0.65; O -0.02 2.74 0.07; O -0.10 1.42 -2.43; Ga -2.48 -1.37 -0.17; O 2.56 1.25 -0.18; Zn 1.36 2.15 -1.36; O 1.23 1.40 2.35; Zn 1.58 -2.22 -1.52; O -2.30 -1.03 -1.96; O 0.55 -1.37 -2.85; O -1.63 -2.82 0.56; Ga -0.10 -3.08 1.62", "formation_energy_eV": {"r²SCAN": 0.5, "HSE06": 0.3, "DD-PBE0": -0.29, "HISS": -0.16, "HSE06, relaxed": 0.28}}], "level_(+1/−1)_with_H⁻_alone_at_−1,_from_the_conduction_edge_eV": {"r²SCAN": 0.46, "HSE06": 0.26, "DD-PBE0": -0.29, "HISS": -0.11, "HSE06, relaxed": 0.23}, "methods_agree_on_its_sign": false, "lowest_hydroxyls_beside_two_trapped_electrons_at_charge_−1,_from_353_starts": [{"hydrogen_is": "a hydroxyl", "hydrogen": [{"nearest_O_Å": 0.995, "next_O_Å": 1.71, "between_those_O_Å": 2.67, "nearest_O's_metals": "Zn at 1.95 Å (4 O), Zn at 2.04 Å (2 O), Zn at 2.08 Å (5 O)", "Bader_charge_e": 0.63}], "trapped_electrons": {"of_the_highest_filled_level": "Zn with 2 O has 29% (and gains 0.66 e), Zn with 3 O has 21% (and gains 0.39 e)", "closest_of_those_metals": "Zn–Zn at 2.33 Å, against 3.95 in the perfect film"}, "H's_wavenumbers_cm⁻¹": [3140, 1066, 1008], "film's_change": {"furthest_move": "Zn by 1.02 Å", "move_over_0.5_Å": "3 Zn, 5 O and 1 Ga", "bonds_broken": "1 Ga–O and 4 Zn–O", "bonds_made": "3 Ga–O and 2 Zn–O"}, "atoms_within_3.5_Å_xyz": "H 0.00 0.00 0.00; O 0.41 -0.69 -0.59; O -0.25 1.08 1.30; Zn 2.01 -1.17 0.65; Zn -0.77 -2.18 -1.04; Zn 1.14 0.02 -2.35; O 0.33 -1.58 2.14; Zn 1.57 1.95 1.25; Ga -0.50 0.05 2.78; Ga -1.50 2.43 0.64; O 2.84 0.57 0.69; O -0.48 2.80 -0.93; O -2.60 1.49 -0.65; O -2.59 -1.56 -1.21; O 2.26 1.54 -1.87", "formation_energy_eV": {"r²SCAN": -0.4, "HSE06": -0.61, "DD-PBE0": -1.11, "HISS": -0.82, "HSE06, relaxed": -0.64}, "notes": ["The film doesn't go back once this form is undone, but in r²SCAN stays 0.08 eV over where it began, which could hide a gain of its own."]}], "that_level_with_the_lower_of_H⁻_and_a_hydroxyl_beside_two_trapped_electrons_eV": {"r²SCAN": 0.17, "HSE06": -0.04, "DD-PBE0": -0.55, "HISS": -0.31, "HSE06, relaxed": -0.07}, "methods_agree_on_that_one's_sign": false, "notes": ["The defect was undone at 19 minima of charge +1, and the film gained under 0.05 eV at each."], "run_times": ["rough r²SCAN relaxations of a search, in our DFT code, 167 runs (168 to 169 atoms): 57 to 1,850 s each on 4 vCPUs (AMD EPYC, Intel Xeon).", "r²SCAN single points at the search's sites, with the search for lower states, in our DFT code, 2 runs (169 atoms): 96 to 99 s each on one H100.", "r²SCAN single points at the search's sites, with the search for lower states, in our DFT code, 2 runs (169 atoms): 2,797 to 3,110 s each on 8 vCPUs (AMD EPYC).", "r²SCAN relaxation and single point, in our DFT code, 10 runs (168 to 169 atoms): 147 to 622 s each on 8 vCPUs (AMD EPYC, Intel Xeon).", "single points in HSE06, DD-PBE0, HISS, with the search for lower states, in our DFT code, 7 runs (169 atoms): 40 to 79 s each on one H100.", "HSE06 relaxation and single point, in our DFT code, 5 runs (169 atoms): 21 to 30 s each on one H100.", "single points in HSE06, DD-PBE0, HISS, with the search for lower states, in our DFT code, 7 runs (168 to 169 atoms): 619 to 1,977 s each on 16 vCPUs (AMD EPYC, Intel Xeon).", "HSE06 relaxation and single point, in our DFT code, 4 runs (168 to 169 atoms): 327 to 1,131 s each on 16 vCPUs (AMD EPYC, Intel Xeon).", "single points in r²SCAN, HSE06, DD-PBE0, HISS, with the search for lower states, in our DFT code (168 atoms): 2,506 s on 32 vCPUs (AMD EPYC).", "single points in HSE06, with the search for lower states, in our DFT code (168 atoms): 42 s on one H100.", "the whole cell's rough r²SCAN force constants, by finite differences, in our DFT code, 6 runs (169 atoms): 7,461 to 14,155 s each on 4 vCPUs (AMD EPYC, Intel Xeon).", "the whole cell's rough r²SCAN force constants, by finite differences, in our DFT code, 4 runs (169 atoms): 121 to 176 s each on one H100.", "r²SCAN saddle search and single point, in our DFT code, 5 runs (169 atoms): 173 to 452 s each on 8 vCPUs (AMD EPYC, Intel Xeon).", "HSE06 saddle search and single point, in our DFT code, 3 runs (169 atoms): 522 to 3,216 s each on 16 vCPUs (AMD EPYC, Intel Xeon).", "HSE06 saddle search and single point, in our DFT code, 2 runs (169 atoms): 30 to 33 s each on one H100.", "the molecule H₂ in each method, in our DFT code (2 atoms): 56 s on one H200.", "r²SCAN force constants by finite differences, in our DFT code, 8 runs (169 atoms): 267 to 1,337 s each on 8 vCPUs (AMD EPYC, Intel Xeon)."]}